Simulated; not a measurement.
{"subject": "Diffusion of one Cu adatom on W(211)", "series": ["Adatoms on W(211), in which the adatom changes", "Cu adatoms on metals' bcc (211) faces, in which the substrate's metal changes"], "substrate": "The cell has W₈₄ and one adatom, in 10.93 × 13.38 Å at 90°, and is 23.1 Å high. It was cut from the bcc crystal (a = 3.154 Å in PBEsol), with close-packed rows along x, and its lowest 36 atoms are held. The clean slab was relaxed in each semilocal method, also from one random shake, which found nothing lower by over 0.02 eV. No other reconstruction was tried, whatever the real face does.", "method": {"PBEsol": "Plane-wave PAW in the DFT code, with a cutoff of 420 eV (the middle of a smooth one), 3 × 3 k-points centred on Γ, Gaussian smearing of 0.15 eV extrapolated to zero, and a dipole correction. Sites and saddles were run without spin, unless a test of each found a lower magnetic state. Each site and saddle is converged to 0.03 eV/Å on DFT's own forces, and each saddle's DFT curvature along its path is negative or nearly zero, unless a doubt says otherwise. Forces had an SCF tolerance of 1e-6 eV an atom, which is looser than the default. Each energy had the default, and the program's search for lower electronic states. In a magnetic slab that search keeps the order of the slab's moments.", "r²SCAN+rVV10": "Converged in the same way at its own lattice constant (+0.2%), with a cutoff of 450 eV. Its points began at PBEsol's, and it had no search of its own for other sites or paths.", "RPBE": "Converged in the same way at its own lattice constant (+1.4%), with a cutoff of 420 eV. Its points began at PBEsol's, and it had no search of its own for other sites or paths.", "search": "The learned potential PET-MAD-S v1.6.0, corrected to this case's 15 PBEsol points, proposed the structures. From 9 unlike places it found 1 site and traced 2 paths between sites, and 2 exchanges with one surface atom, of which DFT followed the lowest if it came within about 0.6 eV of the hops. Every energy here is DFT's, but which sites a saddle joins, and the stability of each point in other directions, rest on that corrected potential. An exchange that DFT didn't follow can still end far below the adatom's lowest site.", "left_out": "The energies have no zero-point or thermal part, and no spin–orbit coupling. The cell is neutral, and the surface has no defects but those named."}, "known_errors": ["Against 87 measured barriers on flat faces, mostly of metals, r²SCAN+rVV10's median error is 26% (0.08 eV), more often too high than too low, which misses our mark of 20%. Between cases that share an adatom or a substrate and differ by over 0.1 eV, it has the right order in 169 of 186 pairs, with a mean error of 47% of the mean difference. The measurements have errors too, and those of different laboratories sometimes differ severalfold. On the 67 that all three have, the median errors are 25% in r²SCAN+rVV10, 26% in PBEsol and 19% in RPBE.", "Against 26 measured adsorption energies of metal atoms, nearly all on metals, r²SCAN+rVV10's median error is 26% (0.53 eV; always guessing the measured median gives 15%), and it binds too strongly in 21. That misses our mark of 10%.", "A harder search from other starts, begun on another potential, was made for 24 random cases of this sort. It changed none of 31 barriers by over 0.03 eV, and 2 more had a value in only one of the searches. Rearranged structures are only met by chance, and it met one over 0.1 eV below the usual search's lowest in 1 of those cases. In one its lowest site was 1.6 eV (20%) higher.", "In 15 random cases on flat metals, two more layers with a finer k-mesh and more vacuum changed barriers by a mean of 0.01 eV (2% of their mean size) and at most 0.03 eV, and adsorption energies by a mean of 0.04 eV (1% or less of their mean size) and at most 0.14 eV. In 1 case the larger cell gave no barrier. In one more the two cells' lowest sites were unlike structures, 2.8 eV apart.", "In 11 random cases on flat metals, a wider cell changed barriers by a mean of 0.01 eV (3% of their mean size) and at most 0.07 eV, and adsorption energies by a mean of 0.04 eV (1% of their mean size) and at most 0.11 eV. In one more the two cells' lowest sites were unlike structures, 1.1 eV apart."], "meanings": "An adsorption energy is from the clean slab and the free atom, and is negative where the atom binds. A barrier for hopping is the highest saddle on the lowest route that was found from the adatom's lowest site to a copy of it, less that site's energy. A structure counts as rearranged, and not as a site, if an atom of the slab has left its place, or if the adatom lies over 2 Å below where it would touch the slab from above (by covalent radii).", "doubts": ["Some of these results are doubtful; see the notes after them."], "energies_eV": {"barrier for hopping, in the easiest direction": {"PBEsol": 0.361, "r²SCAN+rVV10": 0.368, "RPBE": 0.296}, "barrier for hopping, in any other direction": {"PBEsol": 0.956, "r²SCAN+rVV10": 0.936, "RPBE": 0.675}, "adsorption energy": {"PBEsol": -4.288, "r²SCAN+rVV10": -4.311, "RPBE": -3.361}}, "agreement_between_methods": ["The barrier for hopping spans 0.072 eV among these 3 methods, or 21% of their mean size.", "The adsorption energy spans 0.950 eV among these 3 methods, or 24% of their mean size.", "They agree on the sign of each energy that more than one of them gives."], "rates_per_second": {"about": "At 25, 100, 250 and 400 °C, for crossing one copy of that saddle from the site that its barrier counts from, by transition-state theory with no tunnelling or recrossing. Every method takes PBEsol's prefactors, which treat the adatom alone, on a held slab, as a quantum harmonic oscillator. The prefactors haven't been checked against measurements, and an error of 0.1 eV in a barrier changes a rate 49-fold at 25 °C and 5.6-fold at 400 °C.", "hopping, in the easiest direction": {"prefactor": "2.2e12, 2.2e12, 2.2e12, 2.2e12 (from vibrations of 2.4, 3.5 and 5.5 THz at the site, and 3.7 and 5.5 THz across the saddle)", "PBEsol": "1.8e6, 3.0e7, 7.4e8, 4.4e9", "r²SCAN+rVV10": "1.3e6, 2.4e7, 6.4e8, 3.9e9", "RPBE": "2.2e7, 2.2e8, 3.1e9, 1.4e10", "fastest_over_slowest": "16, 9.4, 4.9, 3.5"}, "hopping, in any other direction": {"prefactor": "2.6e12, 2.6e12, 2.6e12, 2.6e12 (from vibrations of 2.4, 3.5 and 5.5 THz at the site, and 3.1 and 5.7 THz across the saddle)", "PBEsol": "1.8e-4, 3.2e-1, 1.6e3, 1.8e5", "r²SCAN+rVV10": "3.9e-4, 5.9e-1, 2.5e3, 2.5e5", "RPBE": "1.0e1, 2.0e3, 8.1e5, 2.3e7", "fastest_over_slowest": "5.6e4, 6.2e3, 5.1e2, 1.3e2"}}, "routes_in_PBEsol": {"barrier for hopping, in the easiest direction": "The route runs along the close-packed rows. On the corrected potential the route has 1 move, of 2.7 Å, and advances by (-2.7, 0.0) Å.", "barrier for hopping, in any other direction": "The route runs across the close-packed rows. On the corrected potential the route has 1 move, of 4.5 Å, and advances by (0.0, -4.5) Å."}, "sites_and_saddles_in_PBEsol": {"lowest site": {"nearest_neighbours_A": "1 W at 2.46, 2 W at 2.65, 1 W at 2.86", "height_over_the_clean_slab's_outermost_atom_A": 1.12, "most_displaced_atom_of_the_slab": "W, by 0.08 Å", "adatom's_Bader_charge_e": -0.27, "adatom's_Hirshfeld_moment_muB": 0.0, "change_in_the_work_function_eV": 0.03, "atoms_around_the_adatom_A": "Cu 0.00 0.00 0.00; W 0.94 0.00 -2.28; W -0.86 2.25 -1.11; W -0.86 -2.25 -1.11; W -1.84 0.00 -2.19; W 1.86 2.19 -1.11; W 1.86 -2.19 -1.11; W -0.05 2.23 -3.52; W -0.05 -2.23 -3.52"}, "saddle of the hop in the easiest direction": {"energy_over_the_lowest_site_eV": 0.361, "nearest_neighbours_A": "1 W at 2.50, 2 W at 2.61", "height_over_the_clean_slab's_outermost_atom_A": 1.28, "most_displaced_atom_of_the_slab": "W, by 0.04 Å", "adatom's_Bader_charge_e": -0.2, "adatom's_Hirshfeld_moment_muB": 0.0, "change_in_the_work_function_eV": 0.01, "adatom's_rough_share_of_the_motion_along_the_path": 0.97, "atoms_around_the_adatom_A": "Cu 0.00 0.00 0.00; W -0.70 0.00 -2.40; W 0.32 2.25 -1.28; W 0.32 -2.25 -1.28; W 2.06 0.00 -2.37; W -2.39 2.22 -1.26; W -2.39 -2.22 -1.26; W 3.03 -2.23 -1.27; W 3.03 2.23 -1.27; W -3.41 0.00 -2.37"}, "saddle of the hop in another direction": {"energy_over_the_lowest_site_eV": 0.956, "nearest_neighbours_A": "2 W at 2.50", "height_over_the_clean_slab's_outermost_atom_A": 2.13, "most_displaced_atom_of_the_slab": "W, by 0.04 Å", "adatom's_Bader_charge_e": -0.23, "adatom's_Hirshfeld_moment_muB": 0.0, "change_in_the_work_function_eV": -0.12, "adatom's_rough_share_of_the_motion_along_the_path": 1.0, "atoms_around_the_adatom_A": "Cu 0.00 0.00 0.00; W -1.36 0.00 -2.10; W 1.38 0.00 -2.09; W 0.37 -2.22 -3.23; W 0.37 2.23 -3.23; W -0.56 0.00 -4.54; W -2.36 -2.23 -3.23; W -2.36 2.23 -3.23; W 4.07 0.00 -2.13; W -4.08 0.00 -2.13"}}, "clean_surface": {"work_function_eV": {"PBEsol": 4.35, "r²SCAN+rVV10": 4.4, "RPBE": 4.12}, "top_layer's_d_band_centre_from_the_Fermi_level_eV": {"PBEsol": {"W": -0.02}}, "largest_Hirshfeld_moment_of_an_atom_muB": {"PBEsol": 0.0, "r²SCAN+rVV10": 0.44, "RPBE": 0.0}}, "free_atom": {"moment_muB": {"PBEsol": 1.0, "r²SCAN+rVV10": 1.0, "RPBE": 1.0}}, "notes_on_the_results": {"doubts": ["For the lowest site, saddle of the hop in another direction and clean slab, the program warned in r²SCAN+rVV10 that it couldn't confirm the electronic state as the lowest.", "The clean slab is magnetic in r²SCAN+rVV10 (up to 0.44 μB on an atom), but not in PBEsol and RPBE. That magnetism may be an error of the functional, which its values then carry."]}, "run_times": ["r²SCAN+rVV10 relaxation of a bulk metal in the DFT code (1 atoms): 9 s on 8 vCPUs (AMD EPYC).", "r²SCAN+rVV10 relaxation of a clean slab (84 atoms): 4,214 s on 16 vCPUs (AMD EPYC).", "PBEsol relaxation of a bulk metal in the DFT code (1 atoms): 8 s on 8 vCPUs (AMD EPYC).", "PBEsol relaxation of a clean slab, 2 runs (84 atoms): 179 to 301 s each on 16 vCPUs (AMD EPYC).", "search for sites and paths on the learned potential PET-MAD-S v1.6.0 (85 atoms): 173 s on 8 vCPUs (AMD EPYC).", "PBEsol single points that steer the search in the DFT code, 2 runs (85 atoms): 219 to 507 s each on 16 vCPUs (AMD EPYC, Intel Xeon).", "search for sites and paths on the learned potential PET-MAD-S v1.6.0, corrected to the DFT points so far, 2 runs (85 atoms): 265 to 273 s each on 8 vCPUs (AMD EPYC).", "PBEsol points that settle a minimum, and its search for lower states, in the DFT code (85 atoms): 511 s on 16 vCPUs (Intel Xeon).", "PBEsol points that settle a saddle, and its search for lower states, in the DFT code, 2 runs (85 atoms): 418 to 1,124 s each on 16 vCPUs (AMD EPYC).", "PBEsol single point of a clean slab, with the search for lower states, in the DFT code (84 atoms): 324 s on 16 vCPUs (AMD EPYC).", "PBEsol states of a free atom in the DFT code (1 atoms): 11 s on 8 vCPUs (AMD EPYC).", "PBEsol single points for the adatom's vibrations in the DFT code, 3 runs (85 atoms): 255 to 495 s each on 16 vCPUs (AMD EPYC, Intel Xeon).", "r²SCAN+rVV10 single point of a clean slab, with the search for lower states, in the DFT code (84 atoms): 3,521 s on 16 vCPUs (AMD EPYC).", "r²SCAN+rVV10 states of a free atom in the DFT code (1 atoms): 31 s on 8 vCPUs (AMD EPYC).", "r²SCAN+rVV10 points that settle a minimum, and its search for lower states, in the DFT code (85 atoms): 5,728 s on 16 vCPUs (Intel Xeon).", "r²SCAN+rVV10 points that settle a saddle, and its search for lower states, in the DFT code, 2 runs (85 atoms): 2,894 to 5,529 s each on 16 vCPUs (AMD EPYC, Intel Xeon).", "RPBE relaxation of a bulk metal in the DFT code (1 atoms): 7 s on 8 vCPUs (AMD EPYC).", "RPBE relaxation of a clean slab, 2 runs (84 atoms): 270 to 388 s each on 16 vCPUs (AMD EPYC).", "RPBE single point of a clean slab, with the search for lower states, in the DFT code (84 atoms): 469 s on 16 vCPUs (AMD EPYC).", "RPBE states of a free atom in the DFT code (1 atoms): 11 s on 8 vCPUs (AMD EPYC).", "RPBE points that settle a minimum, and its search for lower states, in the DFT code (85 atoms): 708 s on 16 vCPUs (AMD EPYC).", "RPBE points that settle a saddle, and its search for lower states, in the DFT code, 2 runs (85 atoms): 768 to 853 s each on 16 vCPUs (Intel Xeon, Intel Xeon 6975P-C)."]}